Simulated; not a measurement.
{"step": "CH3CHCHC* → CH2CHCHC* + H*", "face": "tetragonal MoSi₂(110)", "about": "Part of a network of reactions for the thermal atomic layer deposition of MoSi2 on itself. The slab was cut from the crystal at rev-vdW-DF2's lattice (a = 3.215, c = 7.867 Å), and is 6.8 Å thick, with its lowest 50% of atoms held and Mo and Si outermost. In rev-vdW-DF2 its surface energy is 8% above that of the lowest face that was tried, (112), at chemical potentials midway between those of the film's equilibria with its two neighbouring solids. In rev-vdW-DF2's tests of this slab with Cl, CO and an adatom, a finer k-mesh than the energies' moved an energy of adsorption by up to 0.005 eV (0.2%), a wider cell (where the site was the same) by 0.007 eV (0.3%), and more held layers by 0.04 eV (2.1%), where the percentages are of those energies' mean size. The film is taken to be this form of the crystal, though it may grow in another, or be amorphous.", "method": "Plane-wave PAW DFT in our DFT code. rev-vdW-DF2 made the structures and vibrations, from starts that learned potentials proposed, and r²SCAN+rVV10, optB88-vdW and RPBE are single points on those structures. optB88-vdW is close kin to rev-vdW-DF2, so their agreement shows little, and RPBE has no dispersion, so it binds large fragments too weakly. A star marks what is adsorbed. Each fragment is alone in its cell on a clean face, where a film that grows is crowded and rough. Energies are electronic, with no zero-point energy unless they say so. The slab is Mo28Si56, with its lowest 42 atoms held, in a cell of 1.25 nm² by 25 Å, with a dipole correction. Its k-mesh is 2×2 shifted for structures and 3×3 for energies, which are extrapolated from a Gaussian smearing of 0.2 eV. Each energy had a search for lower electronic states. rev-vdW-DF2's also tested for a magnet, and the other methods have spin only where it found one. Wavenumbers are with the slab held still, so by the reduced mass the stretch of a bond to one of its atoms is too low, by up to about half where that atom is much the lighter. Reactants and products are each at their lowest found, and apart, from runs that aren't among those timed here. Atoms count as bonded within 1.22 times the sum of their covalent radii plus 0.1 Å, and hollows of different stacking aren't told apart.", "search": "The learned potential PET-MAD began 18 scans and 40 guesses with the bonds half made, and refined the lowest, which it also tried at 24 other places. Another learned potential climbed from 32 copies of the lowest tops. DFT tried 3 of the lowest paths, and a lower one may exist. Moves between sites and conformers are taken to be faster than the step. One calculator jumped between all these structures, which is the likely cause of any warning on its trajectory's energy.", "known_errors": ["Against 15 barriers of small molecules on Ru, Rh, Ir and NiAl, derived from measurements (three are those of functionals that match molecular beams, one of them RPBE), the mean absolute error was 0.41 eV (46% of the mean size) in rev-vdW-DF2, 0.50 (55%) in r²SCAN+rVV10, 0.35 (39%) in optB88-vdW and 0.16 (18%) in RPBE. On average rev-vdW-DF2 put the 7 from the gas 0.56 eV (77%) too low, the 5 splittings on the surface 0.29 eV (31%) too low and the 3 recombinations 0.28 eV (22%) too high. In rev-vdW-DF2, 29 differences between them of over 0.2 eV (0.87 on average) were 58% off, and 86% had the right sign. So rev-vdW-DF2 missed our pass mark (0.2 eV and 25%, with differences under 50% off and 85% right in sign). RPBE met it. Trends between faces are barely tested. No measured case had a halogen, a precursor or a large ligand, or was on Mo or a silicide.", "A random 162 steps were searched again on PET-MAD alone, about three times as hard and from another seed. In rev-vdW-DF2 its top was over 0.1 eV lower (about 14% of a typical barrier) in 24, and that much higher in 11. Only 10 of the lower ones were converged saddles that lead to the products, and those were at most 0.5 eV lower.", "As a test of the program alone, VASP made r²SCAN+rVV10 single points on the same structures for 1099 steps of smaller fragments without spin. Its barriers differed from our DFT code's by a mean 0.004 eV (0.6% of their mean size), and by at most 0.03."], "outcome": "The top is a saddle that was converged on DFT's forces, with a negative curvature along its mode. DFT relaxations from its two sides gave the structures before and after it. Those could stop at 0.05 eV/Å, so either may be a shelf and no true minimum.", "top_above_the_reactants_eV": {"rev-vdW-DF2": 1.13, "r²SCAN+rVV10": 1.14, "optB88-vdW": 1.16, "RPBE": 1.26, "range": "0.13 eV, 11% of their mean size (0.03 eV without RPBE)"}, "reaction_energy_eV": {"rev-vdW-DF2": 0.39, "r²SCAN+rVV10": 0.41, "optB88-vdW": 0.39, "RPBE": 0.65, "range": "0.26 eV, 57% of their mean size (0.02 eV without RPBE)", "signs": "agree"}, "rates": {"about": "By transition-state theory, at kT/h over the highest in free energy of the top and the two sides, with no tunnelling, diffusion or count of equivalent paths. Where two fragments meet, a constant is per site, and is to be multiplied by both coverages. The adsorbate's atoms vibrate harmonically on a rigid slab, with imaginary modes and those under 50 cm⁻¹ raised to that, which understates the entropy of what is loosely bound.", "°C": [200, 300, 400], "forward": {"rev-vdW-DF2_zero_point_change_to_the_top_eV": -0.16, "rev-vdW-DF2_prefactor_over_the_top_at_300_°C_per_s": "2.7e+12", "log10_rate_constant_per_s": {"rev-vdW-DF2": [2.0, 3.8, 5.2], "r²SCAN+rVV10": [1.9, 3.8, 5.1], "optB88-vdW": [1.7, 3.6, 4.9], "RPBE": [0.6, 2.7, 4.2], "range": [1.4, 1.1, 1.0], "range_without_RPBE": [0.3, 0.2, 0.3]}}, "backward": {"rev-vdW-DF2_zero_point_change_to_the_top_eV": 0.0, "rev-vdW-DF2_prefactor_over_the_top_at_300_°C_per_s": "7.2e+12", "log10_rate_constant_per_s": {"rev-vdW-DF2": [4.9, 6.3, 7.3], "r²SCAN+rVV10": [5.0, 6.4, 7.4], "optB88-vdW": [4.6, 6.1, 7.1], "RPBE": [6.3, 7.4, 8.3], "range": [1.7, 1.3, 1.2], "range_without_RPBE": [0.4, 0.3, 0.3]}}}, "in_rev-vdW-DF2": {"apart": {"CH3CHCHC*": "C to 1 Mo and 2 Si; C to 1 Mo (×2)", "CH2CHCHC*": "C to 2 Mo and 2 Si; C to 1 Mo (×2); C to 1 Si", "H*": "H to 1 Mo"}, "along_the_path": {"before": {"eV_against_the_top_on_the_structures_mesh": -0.7, "parting_C6–H7_Å": 1.13, "bonded": "C to 2 Mo and 2 Si; H to 1 Mo"}, "top": {"eV_against_the_top_on_the_structures_mesh": 0.0, "parting_C6–H7_Å": 1.63, "bonded": "C to 2 Mo and 2 Si; C to 1 Mo; H to 1 Mo and 1 Si"}, "after": {"eV_against_the_top_on_the_structures_mesh": -0.21, "parting_C6–H7_Å": 2.26, "bonded": "C to 2 Mo and 2 Si; C to 1 Mo; H to 1 Mo and 1 Si"}}, "at_the_top": {"bonds_to_the_slab_Å": {"C1–Si(s)": [1.85, 1.85], "C1–Mo(s)": [2.46, 2.47], "C6–Mo(s)": [2.4], "H7–Mo(s)": [1.79], "H7–Si(s)": [1.88]}, "own_bonds_Å": {"C1–C2": 1.48, "C2–H3": 1.1, "C2–C4": 1.34, "C4–H5": 1.1, "C4–C6": 1.49, "C6–H8": 1.1, "C6–H9": 1.1}, "bader_charge_e": -2.11, "bader_charges_e": {"C1": -1.7, "C2": -0.02, "H3": 0.02, "C4": -0.02, "H5": 0.02, "C6": -0.22, "H7": -0.22, "H8": 0.03, "H9": 0.01}, "work_function_eV": {"clean": 4.45, "with_it": 4.34}, "d_band_centre_of_the_bonded_atoms_when_clean_eV": -0.11, "largest_move_of_a_slab_atom_Å": 0.27, "wavenumbers_cm-1": "846i 119 143 203 313 351 365 447 632 684 723 759 807 911 945 1029 1060 1116 1183 1332 1381 1593 1643 2922 2943 3018 3039", "structure_Å": "C1 0.00 0.00 0.96; C2 0.07 -0.05 2.44; H3 -0.67 0.53 3.01; C4 1.00 -0.77 3.08; H5 1.04 -0.74 4.18; C6 2.00 -1.61 2.37; H7 2.57 -0.57 1.25; H8 1.75 -2.68 2.46; H9 3.01 -1.52 2.81; Si(s) -0.98 -1.22 -0.02; Si(s) 0.94 1.24 -0.03; Mo(s) 1.70 -1.49 -0.01; Mo(s) -1.68 1.47 -0.09; Si(s) 3.45 0.57 0.05"}}, "run_times": ["a search for a fragment's poses with the learned potential PET-MAD (93 atoms): 585 s on 16 vCPUs (AMD EPYC).", "a search for a step's saddles with the learned potential PET-MAD (93 atoms): 1,007 s on 16 vCPUs (Intel Xeon).", "rev-vdW-DF2 search for a saddle and its ends in our DFT code, with the learned potential PET-MAD choosing the steps (93 atoms): 1,201 s on 16 vCPUs (Intel Xeon).", "rev-vdW-DF2 relaxation of a slab in our DFT code (84 atoms): 23 s on 16 vCPUs (AMD EPYC).", "rev-vdW-DF2 single point on a slab in our DFT code, with a search for lower electronic states, 3 runs (84 to 93 atoms): 23 to 506 s each on 16 vCPUs (AMD EPYC, Intel Xeon).", "r²SCAN+rVV10 single point on a slab in our DFT code, with a search for lower electronic states, 2 runs (84 to 93 atoms): 89 to 176 s each on 16 vCPUs (AMD EPYC).", "optB88-vdW single point on a slab in our DFT code, with a search for lower electronic states, 2 runs (84 to 93 atoms): 34 to 175 s each on 16 vCPUs (AMD EPYC, Intel Xeon).", "RPBE single point on a slab in our DFT code, with a search for lower electronic states, 2 runs (84 to 93 atoms): 37 to 50 s each on 16 vCPUs (AMD EPYC).", "searches for saddles and their ends with a learned potential, and not DFT (93 atoms): 21 s on one shared H100.", "rev-vdW-DF2 force constants of an adsorbate by finite differences in our DFT code, 2 runs (93 atoms): 459 to 462 s each on 16 vCPUs (AMD EPYC, Intel Xeon)."]}